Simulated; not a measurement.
{"formula": "LiZnN", "space_group": "F-43m", "property": "an insulator's quasiparticle gap, as photoemission measures it", "method": {"name": "G₀W₀, starting from the crystal as relaxed in r²SCAN", "program": "dft", "settings": {"start": "HSE06"}, "as_run": ["G₀W₀ from HSE06, by the DFT code, on the structure that r²SCAN relaxed in the DFT code, with the screening's full dependence on frequency and without spin–orbit coupling or phonons. G₀W₀'s gap includes the effect of the self-energy's off-diagonal terms."], "by_quantity": ["band gap, least direct gap: G₀W₀ from HSE06"], "in_general": "One step of many-body perturbation theory corrects a starting functional's band edges for screened exchange and correlation. Excitons, phonons and spin–orbit coupling, which usually lower absorption edges, are left out. Started from r²SCAN it averaged 0.1 eV above 24 simple solids' measured gaps, and started from HSE06 0.3, scattering by 0.2. Those tests extrapolated the basis, where this calculation takes the DFT code's correction for it, and their errors needn't hold where compact d or f levels form a band edge. None of these tests had the self-energy's off-diagonal terms. The DFT code calculates the quasiparticle levels. Our own scripts extrapolate them in k-points, apply the DFT code's correction for the incomplete basis and the effect of its off-diagonal terms, interpolate the corrections onto the crystal's denser bands, and for heavy atoms may estimate spin–orbit coupling from its effect in r²SCAN."}, "caution": "Some of these results are doubtful; see the notes after them.", "structure": {"cell": {"a": 4.863}, "sites": [["Li", "4a", 0, 0, 0], ["Zn", "4b", 0.5, 0.5, 0.5], ["N", "4c", 0.25, 0.25, 0.25]], "relaxed_in": "r²SCAN", "starting_structure": "a measured one from the Crystallography Open Database"}, "values": {"band_gap_by_G₀W₀_from_HSE06_in_eV": 2.53, "least_direct_gap_by_G₀W₀_from_HSE06_in_eV": 2.53, "excess_of_the_least_direct_gap_over_the_band_gap_by_G₀W₀_from_HSE06_in_eV": 0}, "notes_on_the_results": {"notes": ["G₀W₀ from HSE06, by the DFT code, on the structure that r²SCAN relaxed in the DFT code, with the screening's full dependence on frequency and without spin–orbit coupling or phonons. G₀W₀'s gap includes the effect of the self-energy's off-diagonal terms.", "Band gap by G₀W₀: 2.53 eV, direct, at Γ.", "In HSE06, G₀W₀'s two edge states lie 1.90 eV apart. With bare exact exchange in place of HSE06's exchange and correlation they would lie 8.6 eV apart, so screening and the bands' mixing together take back 6.1 eV. The quasiparticles' weights Z are 0.78 at the top and 0.82 at the bottom.", "Convergence: 512 k-points, with the screening and the empty bands cut off at 100 eV, give an unconverged 2.17 eV between the two states that form the edges once the basis is corrected, but before the bands mix. Extrapolating the mesh, from 216 and 512 points, changes that by 0.00 eV. The DFT code's own correction for the incomplete basis, taken from two further runs on that finer mesh, one without it and one with it and with the program's own choice of bands and screening cutoff, changes it by +0.37 eV. The self-energy's off-diagonal terms, which let the bands mix, are from one more run on that mesh, and change the gap by 0.00 eV. The numerical error is about ±0.25 eV, mostly from the basis. That error's share from the basis isn't measured for this crystal, but is taken as 40% of the correction, and at least 0.25 eV. That of the mixing isn't estimated, and is left out.", "Where HSE06 mixes Zn's filled 3d levels into the valence top, the off-diagonal terms can undo part of that and raise the top, though no second code has checked by how much. The weights Z, the gaps between the same states and any remark on the bands' order are for the states before they mix. The compact d levels of Zn converge very slowly with the basis in GW, so where they form a band edge, the gap rests on the DFT code's correction for that basis, and may be off by a few tenths of an eV. But its accuracy isn't established for Zn, where the error may be larger. Spin–orbit coupling changes r²SCAN's gap by under 0.02 eV.", "The self-energy's off-diagonal terms, which G₀W₀ usually leaves out, are included here. They change its band gap by 0.00 eV, and that figure may be off by an amount that isn't measured for this crystal."], "on_the_method": {"caveats": ["Where HSE06 mixes Zn's filled 3d levels into the valence top, the off-diagonal terms can undo part of that and raise the top, though no second code has checked by how much. The weights Z, the gaps between the same states and any remark on the bands' order are for the states before they mix. The compact d levels of Zn converge very slowly with the basis in GW, so where they form a band edge, the gap rests on the DFT code's correction for that basis, and may be off by a few tenths of an eV. But its accuracy isn't established for Zn, where the error may be larger.", "The self-energy's off-diagonal terms, which G₀W₀ usually leaves out, are included here. They change its band gap by 0.00 eV, and that figure may be off by an amount that isn't measured for this crystal.", "The numerical error is about ±0.25 eV, mostly from the basis. That error's share from the basis isn't measured for this crystal, but is taken as 40% of the correction, and at least 0.25 eV. That of the mixing isn't estimated, and is left out."], "uncertainty_of_the_calculation": {"band gap": "0.25 eV"}}}, "run_times": {"this_calculation": ["G₀W₀@HSE06 quasiparticle energies with their ground state, 2 runs (3 atoms, 75 bands, 100 eV screening cutoff): 19 s (8×8×8 k-mesh) and 26 s (6×6×6 k-mesh) on 4 vCPUs.", "G₀W₀@HSE06 quasiparticle energies without the basis correction, with their ground state (3 atoms, 8×8×8 k-mesh, 75 bands, 100 eV screening cutoff): 69 s on 4 vCPUs (Intel Xeon).", "G₀W₀@HSE06 quasiparticle energies with the basis correction, with their ground state (3 atoms, 8×8×8 k-mesh, 59 bands, 100 eV screening cutoff): 75 s on 4 vCPUs (Intel Xeon).", "G₀W₀@HSE06 quasiparticle energies with the basis correction and off-diagonal terms, with their ground state (3 atoms, 8×8×8 k-mesh, 59 bands, 100 eV screening cutoff): 49 s on 4 vCPUs (Intel Xeon).", "r²SCAN single point with band energies (3 atoms, 7×7×7 k-mesh, bands at 34 k-points): 3 s on 4 vCPUs (AMD EPYC).", "r²SCAN+SOC single point with band energies (3 atoms, 7×7×7 k-mesh, with a search for the band edges over many further k-points): 4 s on 4 vCPUs (AMD EPYC).", "Together these used 16 vCPU-minutes."]}}